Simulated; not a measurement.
{"material": "amorphous SiO₂/largely crystalline HfO₂ with an oxide layer of 75% Gd and 25% Ge", "family": "dipole layers between amorphous silica and largely crystalline hafnia", "design": {"dopant": "Ge", "codopant": "Gd", "share": 75}, "added_cations_1e14_per_cm2": {"Gd": 5.44, "Ge": 1.81}, "method": "Learned potentials made this structure. NEP89 quenched the two films, and PET-MAD relaxed them, and then, with every mass set to 25 u, melted the middle of the stack at 5000 K, held it at 3200 K for 4.5 ps, cooled it to 1400 K in 9 ps and then to 100 K, and relaxed it. r²SCAN in VASP at 420 eV (PAW, Γ point, dipole correction) then relaxed it for up to 12 steps, towards 0.12 eV/Å. Atoms tagged 0 stayed where the potentials put them, and those tagged 2 moved as one body. A threshold shift is the vacuum step of a blank, which is the same stack with a layer of HfO₂, less this stack's. The learned potential is poor for open 4f shells, so it melted Y in place of Gd, and only the DFT relaxation tells the two apart. There Gd is trivalent, with its 4f electrons held in the core, so their levels are left out of the gap. Our DFT code has no PAW file of Eu, Gd or Yb with 4f in the core, so VASP calculated these cells. The undoped ones are our DFT code's.", "check_against_measurements": "This method missed its check: for six elements, differences between mean shifts were 0.32 V off, where 0.25 was allowed and predicting no change gives 0.44. That supports a large change's direction, and not its size. The other quantities are unchecked. Measured with Gd alone, in other stacks: about −0.35 V from a cap of unknown dose, though +0.11 V without the gate's silicon overlayer (Caraveo-Frescas et al., Applied Physics Letters, 2012). No measured shift was compared for Ge.", "limits": "There is no silicon channel, gate metal or fixed charge, and the layer was put at the interface by hand. The potentials have no explicit long-range electrostatics. PET-MAD's energies favour large dipoles more than r²SCAN's do, so it probably exaggerates differences between layers. The slab's free faces can set its gap. The melt's height is fixed by an assumed volume for each oxide, which the added thickness mostly repeats.", "note": "This is one small glass. Its step scatters from glass to glass by 0.6 to 1.2 V, depending on the layer, so only the mean of many is a prediction. A state's shares are of its weight inside VASP's PAW spheres, and another division would give other shares.", "zero_of_the_shifts": "The blank only adds HfO₂ to HfO₂, which should shift nothing, yet its vacuum step lies 0.26 ± 0.05 V from that of the stack with no layer, for an unknown cause. So the zero of these shifts is unsure by about that much, and those from the blank were mostly more negative than the measured ones.", "threshold_shift_of_all_cells_V": {"mean": -0.382, "standard_error": 0.074, "cells": 127, "mean_from_the_stack_with_no_layer": -0.122}, "r2SCAN": {"vacuum_step_hafnia_less_silica_eV": -1.643, "slab_gap_eV": 3.936, "highest_filled_state_shares": {"Si": 0.01, "O": 0.98, "Hf": 0.0, "Gd": 0.01, "Ge": 0.0}, "lowest_empty_state_shares": {"Si": 0.0, "O": 0.15, "Hf": 0.85, "Gd": 0.0, "Ge": 0.0}, "threshold_shift_V": 0.27, "largest_force_left_eV_per_angstrom": 0.096, "dopants": {"Gd": {"effective_coordination_number": 5.2, "oxygen_bond_angstrom": 2.281, "share_of_its_oxygens_on_Si": 0.38, "share_of_its_oxygens_on_Hf": 0.58}, "Ge": {"effective_coordination_number": 3.95, "oxygen_bond_angstrom": 1.755, "share_of_its_oxygens_on_Si": 0.25, "share_of_its_oxygens_on_Hf": 0.5}}, "Si_O_Si_bridges": 43, "oxygens_on_one_Si": 10, "O_O_bonds": 0}, "structure_from_the_learned_potentials": {"cell_angstrom": [10.5, 10.5, 29.0], "elements": "Si Si Si O Si O Si O O O O Si Si Si Si O O Si O Si Si O O Si O Si O O Si O O Si O Si O Si Si O Si Si Si O O O O O O O O Si O O O O Si O O O O O O O O O O O O O O O O O O Hf Hf O O O O O O O O O Hf O O O O O O O O Hf O O O Hf O Hf O O Hf O Hf Hf Hf O O O Hf O O Hf Hf O O Hf O O Hf Hf O O O Hf Hf O O Hf Hf O Hf O O O O Hf Hf O O Hf O O Gd O Gd Ge O O Gd O O Gd O Gd O O O O O O Gd Ge O", "tags": "101111000111011101011101101001101000010001110000010101001001000001010111211112112111222122212111221211221122222222112222112121111211212112121221111111111111111111111", "positions_angstrom": [[3.92, 6.282, 13.515], [4.583, 10.281, 6.101], [5.636, 6.07, 11.086], [4.513, 10.071, 11.486], [0.276, 9.264, 11.57], [8.461, 3.884, 10.038], [7.96, 3.932, 8.487], [3.571, 0.845, 5.343], [2.392, 4.998, 7.605], [3.218, 3.574, 10.976], [5.828, 6.846, 9.676], [6.831, 6.552, 13.78], [2.43, 1.911, 5.86], [2.975, 0.162, 11.347], [4.705, 3.192, 10.362], [2.966, 0.881, 9.88], [4.439, 0.126, 7.704], [2.1, 4.87, 10.872], [9.932, 1.533, 7.359], [9.583, 4.785, 10.856], [8.611, 0.865, 11.356], [4.3, 6.445, 11.929], [4.771, 2.489, 8.882], [5.754, 0.522, 11.952], [5.612, 4.486, 10.649], [3.667, 1.329, 8.506], [2.883, 5.876, 9.811], [2.744, 3.464, 5.432], [8.448, 7.494, 6.658], [0.265, 8.205, 12.803], [1.845, 9.512, 11.265], [3.612, 7.319, 6.388], [1.85, 5.484, 12.308], [7.721, 10.218, 5.919], [0.664, 5.128, 5.739], [2.115, 6.365, 8.436], [6.062, 6.389, 8.126], [9.908, 0.064, 12.018], [2.249, 4.91, 5.98], [8.604, 1.15, 8.213], [9.87, 1.815, 5.756], [0.616, 4.349, 10.367], [10.04, 8.706, 10.266], [9.096, 6.276, 10.303], [9.361, 3.34, 5.418], [0.924, 1.578, 5.291], [7.606, 2.42, 8.028], [9.434, 7.773, 7.936], [8.337, 8.736, 5.617], [9.866, 7.36, 9.414], [4.711, 6.505, 7.266], [5.29, 2.058, 11.414], [7.852, 10.403, 7.532], [7.184, 10.496, 11.419], [9.651, 4.77, 6.162], [9.295, 4.494, 7.734], [0.734, 6.661, 9.091], [6.132, 10.405, 5.574], [3.072, 6.178, 5.332], [9.513, 4.759, 12.461], [4.128, 8.732, 5.802], [7.008, 7.414, 7.352], [8.808, 6.131, 5.827], [6.715, 4.896, 8.116], [2.352, 7.602, 7.398], [3.659, 4.733, 13.988], [8.712, 0.802, 5.176], [0.263, 7.199, 15.392], [2.51, 1.845, 7.487], [8.956, 0.949, 9.767], [6.836, 6.35, 12.151], [8.358, 2.144, 12.246], [8.584, 1.61, 23.751], [3.306, 6.732, 19.578], [8.46, 10.103, 19.695], [4.112, 8.668, 20.098], [1.926, 7.248, 18.298], [8.553, 3.361, 21.796], [4.867, 6.944, 18.285], [6.73, 0.249, 18.961], [0.899, 8.596, 23.824], [5.1, 4.55, 16.566], [6.802, 3.168, 18.632], [2.092, 4.952, 19.473], [4.708, 5.098, 22.28], [8.587, 8.602, 23.76], [8.551, 10.349, 21.804], [2.136, 4.67, 16.39], [5.828, 3.352, 21.984], [3.338, 1.603, 23.762], [8.556, 6.86, 21.795], [3.851, 2.837, 17.935], [0.583, 6.854, 21.995], [3.165, 3.33, 19.767], [1.832, 1.839, 19.785], [9.817, 5.181, 20.093], [3.339, 8.593, 23.751], [7.297, 6.851, 23.377], [9.709, 6.984, 17.783], [9.963, 5.106, 22.282], [9.544, 10.318, 18.026], [2.634, 1.097, 12.619], [7.292, 3.356, 23.377], [3.304, 6.832, 21.802], [8.584, 6.831, 19.548], [3.197, 0.024, 19.682], [9.964, 8.601, 22.293], [3.298, 10.355, 21.806], [3.299, 3.342, 21.797], [3.337, 5.089, 23.757], [9.964, 1.604, 22.289], [0.897, 1.604, 23.819], [0.894, 5.104, 23.814], [7.295, 10.353, 23.385], [5.733, 8.857, 18.24], [1.325, 9.654, 15.156], [0.576, 3.354, 21.998], [2.048, 10.35, 23.394], [6.148, 8.599, 23.808], [0.577, 10.351, 22.011], [8.525, 3.547, 19.694], [5.952, 5.151, 18.277], [6.142, 5.102, 23.806], [4.479, 1.63, 20.158], [8.584, 5.11, 23.747], [8.681, 6.421, 15.873], [5.64, 1.618, 17.962], [7.231, 8.35, 19.521], [9.363, 1.534, 20.116], [2.047, 6.846, 23.387], [0.322, 1.392, 18.471], [0.952, 1.601, 16.648], [4.707, 1.603, 22.286], [9.723, 8.526, 20.18], [6.145, 1.609, 23.81], [1.55, 10.114, 18.715], [7.324, 5.267, 19.869], [4.715, 8.597, 22.284], [0.659, 1.176, 14.808], [5.823, 10.353, 22.0], [9.799, 4.813, 15.708], [2.047, 3.35, 23.385], [5.829, 6.848, 21.986], [4.568, 4.999, 20.03], [8.806, 3.375, 13.943], [6.637, 9.063, 16.594], [4.02, 2.566, 13.372], [3.593, 3.714, 16.335], [2.684, 7.206, 14.131], [9.213, 1.044, 14.851], [0.609, 5.192, 17.884], [7.825, 7.691, 14.416], [3.378, 2.326, 15.327], [7.229, 10.46, 15.082], [7.431, 6.157, 17.446], [0.613, 8.696, 17.402], [7.46, 5.236, 14.541], [0.576, 2.957, 13.996], [9.951, 3.284, 18.3], [5.736, 0.78, 13.543], [5.286, 6.837, 14.233], [4.354, 10.391, 18.032], [1.173, 5.005, 14.302], [1.202, 8.167, 14.262], [6.39, 1.506, 16.228]]}, "structure_after_r2SCAN": {"cell_angstrom": [10.5, 10.5, 29.0], "elements": "Si Si Si O Si O Si O O O O Si Si Si Si O O Si O Si Si O O Si O Si O O Si O O Si O Si O Si Si O Si Si Si O O O O O O O O Si O O O O Si O O O O O O O O O O O O O O O O O O Hf Hf O O O O O O O O O Hf O O O O O O O O Hf O O O Hf O Hf O O Hf O Hf Hf Hf O O O Hf O O Hf Hf O O Hf O O Hf Hf O O O Hf Hf O O Hf Hf O Hf O O O O Hf Hf O O Hf O O Gd O Gd Ge O O Gd O O Gd O Gd O O O O O O Gd Ge O", "tags": "101111000111011101011101101001101000010001110000010101001001000001010111211112112111222122212111221211221122222222112222112121111211212112121221111111111111111111111", "positions_angstrom": [[3.935, 6.244, 13.494], [4.583, 10.281, 6.101], [5.653, 6.047, 11.078], [4.459, 10.017, 11.459], [0.22, 9.255, 11.533], [8.469, 3.858, 10.035], [7.96, 3.932, 8.487], [3.571, 0.845, 5.343], [2.392, 4.998, 7.605], [3.23, 3.542, 10.974], [5.832, 6.832, 9.676], [6.854, 6.522, 13.756], [2.43, 1.911, 5.86], [2.924, 0.112, 11.31], [4.722, 3.17, 10.362], [2.955, 0.878, 9.871], [4.439, 0.126, 7.704], [2.12, 4.84, 10.834], [9.932, 1.533, 7.359], [9.608, 4.746, 10.836], [8.565, 0.82, 11.344], [4.314, 6.408, 11.912], [4.771, 2.489, 8.882], [5.723, 0.451, 11.911], [5.635, 4.453, 10.672], [3.667, 1.329, 8.506], [2.918, 5.828, 9.778], [2.744, 3.464, 5.432], [8.448, 7.494, 6.658], [0.247, 8.175, 12.745], [1.78, 9.482, 11.167], [3.612, 7.319, 6.388], [1.87, 5.464, 12.265], [7.721, 10.218, 5.919], [0.664, 5.128, 5.739], [2.115, 6.365, 8.436], [6.062, 6.389, 8.126], [9.881, 0.06, 12.02], [2.249, 4.91, 5.98], [8.604, 1.15, 8.213], [9.87, 1.815, 5.756], [0.638, 4.33, 10.313], [9.9, 8.719, 10.275], [9.125, 6.231, 10.272], [9.361, 3.34, 5.418], [0.924, 1.578, 5.291], [7.606, 2.42, 8.028], [9.434, 7.773, 7.936], [8.337, 8.736, 5.617], [9.86, 7.365, 9.417], [4.711, 6.505, 7.266], [5.288, 1.989, 11.368], [7.852, 10.403, 7.532], [7.157, 10.414, 11.387], [9.651, 4.77, 6.162], [9.295, 4.494, 7.734], [0.808, 6.79, 9.188], [6.132, 10.405, 5.574], [3.072, 6.178, 5.332], [9.568, 4.684, 12.444], [4.128, 8.732, 5.802], [7.008, 7.414, 7.352], [8.808, 6.131, 5.827], [6.715, 4.896, 8.116], [2.352, 7.602, 7.398], [3.661, 4.697, 13.974], [8.712, 0.802, 5.176], [0.254, 7.106, 15.286], [2.51, 1.845, 7.487], [8.937, 0.944, 9.768], [6.862, 6.344, 12.128], [8.248, 2.088, 12.232], [8.562, 1.51, 23.647], [3.318, 6.638, 19.495], [8.446, 10.0, 19.606], [4.123, 8.58, 20.007], [1.952, 7.176, 18.231], [8.532, 3.261, 21.692], [4.881, 6.837, 18.223], [6.709, 0.14, 18.905], [0.878, 8.496, 23.72], [5.165, 4.493, 16.47], [6.8, 3.063, 18.565], [2.128, 4.87, 19.407], [4.687, 4.999, 22.177], [8.566, 8.503, 23.656], [8.53, 10.25, 21.7], [2.169, 4.601, 16.343], [5.807, 3.252, 21.88], [3.317, 1.503, 23.659], [8.535, 6.761, 21.691], [3.929, 2.798, 17.864], [0.562, 6.755, 21.891], [3.192, 3.248, 19.675], [1.853, 1.785, 19.633], [9.804, 5.085, 19.998], [3.318, 8.494, 23.647], [7.276, 6.752, 23.273], [9.707, 6.935, 17.703], [9.942, 5.007, 22.178], [9.518, 10.236, 17.946], [2.551, 1.009, 12.61], [7.271, 3.256, 23.273], [3.283, 6.732, 21.699], [8.57, 6.734, 19.465], [3.188, -0.058, 19.597], [9.942, 8.502, 22.19], [3.277, 10.256, 21.702], [3.278, 3.243, 21.693], [3.316, 4.99, 23.653], [9.943, 1.504, 22.185], [0.876, 1.505, 23.715], [0.873, 5.005, 23.711], [7.274, 10.254, 23.281], [5.709, 8.764, 18.19], [1.325, 9.578, 15.084], [0.555, 3.254, 21.894], [2.027, 10.25, 23.29], [6.127, 8.5, 23.704], [0.556, 10.252, 21.907], [8.513, 3.443, 19.605], [5.966, 5.055, 18.215], [6.122, 5.003, 23.702], [4.473, 1.536, 20.073], [8.563, 5.011, 23.644], [8.695, 6.357, 15.839], [5.651, 1.517, 17.886], [7.234, 8.251, 19.422], [9.365, 1.43, 20.038], [2.026, 6.746, 23.284], [0.306, 1.295, 18.394], [0.981, 1.444, 16.59], [4.686, 1.504, 22.183], [9.701, 8.427, 20.095], [6.124, 1.509, 23.706], [1.507, 10.023, 18.726], [7.322, 5.163, 19.8], [4.694, 8.498, 22.18], [0.684, 1.08, 14.739], [5.802, 10.253, 21.896], [9.787, 4.746, 15.707], [2.026, 3.25, 23.282], [5.808, 6.749, 21.882], [4.584, 4.907, 19.958], [8.794, 3.282, 13.948], [6.614, 8.956, 16.555], [3.98, 2.507, 13.317], [3.644, 3.672, 16.256], [2.724, 7.203, 14.087], [9.25, 0.956, 14.8], [0.598, 5.104, 17.825], [7.848, 7.658, 14.397], [3.383, 2.246, 15.3], [7.249, 10.335, 14.993], [7.466, 6.042, 17.415], [0.628, 8.642, 17.312], [7.481, 5.201, 14.498], [0.582, 2.871, 13.976], [9.928, 3.165, 18.225], [5.694, 0.703, 13.503], [5.308, 6.789, 14.211], [4.342, 10.312, 17.956], [1.158, 4.942, 14.251], [1.21, 8.098, 14.181], [6.447, 1.413, 16.179]]}, "run_times": ["melt and quench of 2 cells with the learned potential PET-MAD, 64 runs (165 atoms): 3,140 to 6,475 s each on 4 vCPUs (AMD EPYC, Intel Xeon).", "r²SCAN relaxation in VASP, 128 runs (165 atoms): 1,196 to 7,557 s each on 16 vCPUs (AMD EPYC, Intel Xeon).", "HSE06 single point in VASP, 4 runs (165 atoms): 1,632 to 2,377 s each on 16 vCPUs (AMD EPYC)."]}